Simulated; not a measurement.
{"material": "amorphous Ta₅₅Al₁₈Nb₁₆Hf₁₁ oxide", "nominal_atomic_percent": {"Al": 5.51, "Hf": 3.37, "Nb": 4.9, "O": 69.37, "Ta": 16.85}, "how_its_cells_were_made": "The learned potential PET-MAD-S 1.6 cooled 6 melts of about 101 atoms (starting temperature 3800 to 4200 K) at 83 to 93 K/ps, with its pressure corrected to DFT's, to 45% of their starting temperature, and then to 300 K in a few ps. VASP, in r²SCAN+rVV10 without spin, then relaxed each glass's atoms and volume at 0 K. Springs kept the hot anions from pairing. So fast a quench leaves more disorder than a real glass has, and the composition may really crystallise or unmix.", "cell": "Number 3 of 6. One cell's values scatter about the glass's.", "atoms_in_the_cell": {"Al": 6, "Hf": 3, "Nb": 5, "O": 70, "Ta": 17}, "structure": {"method": "A learned potential's quench, last relaxed in r²SCAN+rVV10 by our DFT code.", "cubic_cell_side_angstrom": 11.028, "positions_angstrom": {"Al": [[8.18, 10.06, 10.51], [8.0, 1.56, 8.98], [10.49, 4.46, 10.93], [5.37, 10.51, 0.95], [4.23, 10.05, 3.84], [6.22, 5.82, 0.6]], "Hf": [[9.54, 7.39, 5.84], [6.87, 1.19, 3.36], [6.79, 3.31, 6.35]], "Nb": [[9.3, 1.65, 1.49], [1.25, 0.76, 3.92], [2.76, 6.26, 3.06], [10.87, 1.67, 7.71], [10.87, 5.31, 7.91]], "O": [[6.63, 9.75, 0.11], [10.03, 7.83, 3.86], [4.96, 6.97, 0.91], [8.65, 8.32, 1.87], [4.91, 2.98, 7.0], [4.75, 7.65, 9.21], [9.67, 2.13, 8.98], [10.16, 7.16, 7.98], [9.55, 5.26, 9.47], [2.29, 3.57, 7.56], [4.05, 10.77, 5.46], [7.66, 7.19, 4.66], [7.04, 1.31, 1.17], [6.82, 4.73, 7.76], [2.87, 5.94, 10.62], [5.46, 2.75, 2.33], [3.39, 3.52, 4.85], [10.82, 3.5, 6.98], [8.55, 10.92, 2.84], [7.49, 7.4, 7.89], [0.05, 1.53, 2.36], [5.86, 2.4, 4.69], [8.05, 10.82, 8.88], [0.12, 9.59, 1.65], [1.92, 8.51, 10.7], [3.96, 9.41, 0.88], [0.7, 4.36, 9.47], [9.02, 8.52, 10.22], [10.93, 10.53, 4.18], [7.33, 5.82, 1.94], [9.43, 3.14, 0.42], [4.98, 8.46, 4.12], [1.13, 5.4, 3.14], [8.37, 2.46, 2.92], [4.75, 5.87, 3.36], [8.61, 3.04, 5.41], [3.58, 0.95, 7.71], [9.24, 0.23, 0.24], [6.83, 2.44, 9.85], [5.48, 4.3, 0.25], [0.38, 5.84, 5.93], [5.35, 10.88, 2.72], [9.45, 5.28, 3.8], [0.85, 3.83, 0.9], [6.02, 9.95, 7.26], [0.42, 8.41, 6.07], [10.01, 5.89, 0.97], [1.66, 6.17, 8.05], [7.27, 0.16, 5.11], [2.51, 10.31, 3.17], [4.26, 5.17, 8.48], [2.39, 7.73, 2.07], [1.65, 1.31, 5.69], [3.07, 8.61, 7.0], [9.18, 5.4, 6.55], [2.46, 1.9, 2.92], [7.42, 1.64, 7.32], [9.84, 0.49, 6.84], [5.32, 6.89, 6.5], [3.24, 2.82, 9.98], [2.74, 6.82, 4.86], [6.15, 4.83, 4.92], [3.23, 4.35, 2.41], [1.99, 0.23, 0.26], [6.98, 6.26, 10.07], [8.74, 9.13, 6.33], [3.66, 10.19, 9.22], [4.59, 0.92, 0.04], [1.24, 0.99, 8.81], [0.36, 3.15, 4.23]], "Ta": [[8.65, 7.02, 9.29], [4.87, 3.87, 3.72], [2.72, 4.55, 9.35], [7.82, 10.68, 6.78], [5.85, 6.9, 4.71], [9.76, 9.52, 2.9], [9.0, 6.51, 2.37], [3.25, 2.48, 6.48], [2.93, 0.83, 9.76], [10.01, 4.15, 5.16], [1.42, 3.49, 2.58], [3.76, 7.71, 10.75], [1.96, 9.59, 1.19], [5.77, 2.45, 0.32], [1.78, 7.3, 6.43], [4.18, 10.14, 7.25], [5.86, 6.24, 8.23]]}}, "density": {"method": "The volume that VASP's r²SCAN+rVV10 gave after the learned potential's quench.", "known_error": "It was 4% from the measured density (root mean square) in 45 oxide glasses and dense films.", "g_per_cm3": 6.63}, "thermal_conductivity": {"method": "Calculated by the harmonic theory of Allen and Feldman, in r²SCAN+rVV10 without spin, by our plane-wave PAW DFT code. That relaxed the cell's atoms again at its volume, to 0.003 eV/Å, and found its force constants by perturbation theory, at 500 eV and Γ. They were interpolated to 4×4×4 wavevectors, with the long-ranged forces of the Born charges. A mode's diffusivity sums its couplings to the others by the heat flux, and we gave that sum's delta function a Gaussian's standard deviation of 1.1 meV, which is four spacings of the lower half of the modes. The modes have Bose–Einstein statistics, and the structure is frozen at every temperature. Anharmonicity, the long free paths of sound waves, any electrons' heat and a film's interfaces are left out.", "known_error": "It usually reads low, and it failed its check on films. For about 55 bulk oxide glasses at room temperature, it gave a median 0.8 of the measured value, and 0.65 to 1.1 for eight in ten. About a quarter of those were measured as diffusivities, which we multiplied by our own heat capacities. For 19 oxide and nitride films the median was 0.8 too, but that range was 0.5 to 1.6, and it predicted the changes between one laboratory's films no better than assuming none. In–Zn and In–Ga–Zn oxides read 0.45 to 0.75, and no oxide of Hf or Zr could be checked. Other temperatures are nearly unchecked, and the cold values can be much lower still, as Si₃N₄'s was at 100 K.", "cautions": ["Some of these results are doubtful; see the notes after them."], "at_300_k_w_per_m_k": 0.732, "along_x_y_and_z_at_300_k_w_per_m_k": [0.728, 0.735, 0.731], "by_temperature_w_per_m_k": {"100 K": 0.383, "150 K": 0.515, "200 K": 0.609, "250 K": 0.679, "300 K": 0.732, "400 K": 0.801, "500 K": 0.842, "600 K": 0.868}, "notes_on_the_results": {"cautions": ["In this cell, some interpolated modes away from Γ are imaginary, and are left out."]}}, "dielectric_response": {"method": "Perturbation theory in r²SCAN+rVV10 by our DFT code, on a shifted 2×2×2 mesh, with the ions' part from the harmonic modes at Γ. One soft mode can dominate that part in a cell.", "known_error": "These weren't themselves checked against measurements. In 356 oxide cells both constants were a median 2% above those of a method in VASP, whose static constant erred by about 25% against measured oxides. That one was 1.6 to 1.8 times too high for five of nine films with much La or Zr, and only 0.4 to 0.6 of the four highest measured constants, those of Nb₂O₅, SrTa₂O₆, LaLuO₃ and a bismuth borate.", "electronic_dielectric_constant": 4.09, "static_dielectric_constant": 18.0, "mean_born_charges_e": {"Al": 3.32, "Hf": 5.44, "Nb": 5.34, "O": -2.32, "Ta": 5.84}}, "run_times": ["r²SCAN+rVV10 relaxation, perturbation theory with a field and Allen–Feldman sums in our DFT code (101 atoms): 623 s on 16 vCPUs (AMD EPYC)."]}